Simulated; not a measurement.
{"formula": "ZnMn3N2", "space_group": "P6_3/mmc", "property": "magnetocrystalline anisotropy and orbital moments", "method": {"name": "r²SCAN with spin–orbit coupling, in the projected form, by second variation, summed by tetrahedra, without the spins' canting", "program": "dft", "known_error": "On 20 ferromagnetic metals in our tests, given their measured structures and orders, it had the measured easy direction for 16 and the anisotropy constant within a factor of two for 10, but another order can reverse its sign. r²SCAN has no unique form for spins that can tilt. On 60 random magnets with small cells, in the DFT code but with smearing, older PAW data and coarser k-meshes, the spin–orbit part in its multicollinear form, which we trust less, differed from the projected form's by a median of 21%, and had the other sign for 6."}, "notes": ["The anisotropy is for 0 K, and includes the dipolar energy. We haven't tested the orbital moments against measurements.", "The remaining notes are on the crystal's structure and ground state.", "r²SCAN can give a metal moments that are too large, or that the real one lacks, and can choose the wrong order.", "r²SCAN's large moments on Mn made several metals' volumes over 5% too large in our tests."], "caution": "The crystal's structure or ground state is in some doubt; see the notes after the results.", "values": {"anisotropy_constant_MJ_per_m3": 0.19, "anisotropy_energy_meV_per_magnetic_atom": 0.026, "easy_axis": "a", "hard_axis": "[120]", "direction_is_clear_of_the_k_point_error": true, "orbital_moments_μB": {"spins along a": {"Mn1": -0.006, "Mn2": 0.0}, "spins along c": {"Mn1": -0.002, "Mn2": 0.003}}}, "structure": {"cell": {"a": 2.913, "c": 17.974}, "sites": [["Zn", "2b", 0, 0, 0.25], ["Mn", "2a", 0, 0, 0], ["Mn", "4f", "1/3", "2/3", 0.1314], ["N", "4f", "1/3", "2/3", 0.5679]], "relaxed_in": "r²SCAN", "starting_structure": "a calculated one from the Open Quantum Materials Database"}, "ground_state": {"method": "r²SCAN", "program": "dft", "energy_above_hull_meV_per_atom": 38, "magnetic_order": "antiferromagnetic"}, "notes_on_the_results": {"notes": ["In the calculated order, spins are opposed in 2/3 of the Mn1–Mn2 pairs at 2.90 Å and in 2/3 of the Mn1–Mn1 pairs at 2.91 Å. An element's sites are numbered as they come in the structure. The real crystal's pattern can be another.", "Spin–orbit coupling is added to the collinear state by second variation. In r²SCAN the spin moments within atomic spheres are Zn ±0.04, Mn1 ±3.08, Mn2 ±3.17 μB.", "The easiest direction is a. Spins along c cost 0.0257 meV per magnetic atom more, and along [120], the hardest, 0.1012. The barrier between the first two is K = 0.187 MJ/m³, to within about 0.007 from the k-points and how they are summed. The order has less symmetry than the crystal, and this is for the domain whose spins are reversed by the shortest step along [110] and kept by that along a.", "In meV per magnetic atom, the energy along c less that along a is made of −0.0084 from spin–orbit coupling in second variation with smearing, +0.0018 from removing the smearing and +0.0322 from the dipolar fields between the atoms (without a sample's shape). Half the change in each element's spin–orbit energy is Zn −0.0118, Mn +0.0034, N +0.0003. That splits what two elements cause together equally between them, and would add up to the first part if second order were exact.", "Orbital moments are means over a site's atoms, projected on orthogonalised (Löwdin) atomic orbitals, in second variation, and positive where parallel to the atom's spin.", "The dipolar part is summed over the spin density of the run without spin–orbit coupling. It leaves out each atom's field on itself, taking an atom to be all the points that lie nearest to it. With touching spheres as the atoms, it would be +0.0319 meV per magnetic atom, in place of +0.0322.", "In its projected form, r²SCAN sees the spin density only along the direction that is being tested, so a tilt of the spins away from that direction has no exchange field. Symmetry lets the spins cant when they lie along some of these directions. The projected form leaves out the energy of that canting, which can exceed the whole anisotropy, and reverse its sign.", "The finest k-mesh has 1,600 points. The directions' energies are summed on it by tetrahedra, which have no smearing but converge more slowly with the k-mesh. The density, the spin and orbital moments and the elements' shares have a Gaussian smearing of 0.1 eV. The PAW data and the cutoff, of 561 eV, are the defaults of the DFT code.", "The remaining notes are on the crystal's structure and ground state.", "In its magnetic order, a distortion strains the crystal by up to 1.5% and shifts atoms by up to 0.08 Å, which is averaged out in the structure that is given."]}, "run_times": {"this_property": ["r²SCAN single point (24 atoms, 200 k-points, spin-polarised): 55 s on 8 vCPUs (Intel Xeon).", "NumPy and SciPy, dipolar sum over the spin density: 13 s on 8 vCPUs (Intel Xeon).", "r²SCAN single point with force-theorem magnetic anisotropy, continued from the converged state (24 atoms, 200 k-points, 1,600-point k-mesh for the non-self-consistent bands, spin-polarised): 17 min on 8 vCPUs (Intel Xeon).", "Together these used 2.4 vCPU-hours."]}}